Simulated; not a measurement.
{"formula": "Hf3GeO8", "space_group": "P-43m", "property": "Seebeck coefficient against doping and temperature", "of": {"carriers": "holes"}, "method": {"name": "Boltzmann equation at a constant relaxation time, on HSE06's bands with spin–orbit coupling, as our own script fitted them to its levels and r²SCAN's", "program": "The DFT code and BoltzTraP2 26.3.1"}, "notes": ["BoltzTraP2 interpolated the bands from 76 k-points that symmetry leaves distinct, and misses further points near the edges by about 1 meV.", "Each mass is that of one parabolic band with as many holes and the same conductivity or Seebeck coefficient.", "While one sign of carrier conducts, the coefficient depends on how the relaxation time changes with energy, and not on its length. The second set of values has scattering in proportion to the density of states, which in doped crystals missed measurements by more, nearly always falling short, and sometimes had the wrong sign.", "Doping only moves the Fermi level in the static crystal's bands, which is crude at 10²¹ per cm³. Phonon drag and polarons are left out, and whether the crystal can be so doped or so heated isn't calculated.", "The remaining notes are on the crystal's structure and ground state.", "The gap in r²SCAN is typically 20 to 30% too narrow, by our tests."], "caution": "Some of these results are doubtful; see the notes after them.", "values": {"net_doping_per_cm3": [1e+18, 1e+19, 1e+20, 1e+21], "seebeck_coefficient_microvolt_per_K": {"300 K": [851, 653, 454, 257], "600 K": [894, 696, 498, 298], "900 K": [911, 712, 514, 314]}, "seebeck_coefficient_with_scattering_by_density_of_states_microvolt_per_K": {"300 K": [861, 663, 465, 274], "600 K": [921, 723, 525, 326], "900 K": [938, 739, 541, 341]}, "conductivity_over_relaxation_time_1e18_per_ohm_m_s": {"300 K": [0.0057, 0.057, 0.57, 5.6], "600 K": [0.0055, 0.055, 0.55, 5.5], "900 K": [0.0053, 0.053, 0.53, 5.3]}, "fermi_level_below_the_valence_band_top_eV": {"300 K": [-0.2, -0.14, -0.08, -0.02], "600 K": [-0.44, -0.32, -0.2, -0.08], "900 K": [-0.69, -0.51, -0.33, -0.14]}, "conductivity_mass_in_electron_masses": {"300 K": [5.0, 5.0, 5.0, 5.0], "600 K": [5.1, 5.1, 5.1, 5.1], "900 K": [5.3, 5.3, 5.3, 5.3]}, "seebeck_mass_in_electron_masses": {"300 K": [16, 16, 16, 16], "600 K": [11, 11, 11, 11], "900 K": [8.4, 8.4, 8.4, 8.2]}, "highest_power_factor_over_relaxation_time_1e10_W_per_m_K2_s": {"300 K": 37, "600 K": 49, "900 K": 52}, "doping_at_that_power_factor_per_cm3": {"300 K": 1e+21, "600 K": 1e+21, "900 K": 1e+21}, "seebeck_coefficient_at_that_power_factor_microvolt_per_K": {"300 K": 257, "600 K": 298, "900 K": 314}, "gap_of_these_bands_eV": 6.1}, "structure": {"cell": {"a": 5.036}, "sites": [["Hf", "3c", 0, 0.5, 0.5], ["Ge", "1a", 0, 0, 0], ["O", "4e", 0.2043, 0.2043, 0.2043], ["O", "4e", 0.6997, 0.6997, 0.6997]], "relaxed_in": "r²SCAN", "starting_structure": "a calculated one from the Alexandria database"}, "ground_state": {"method": "r²SCAN", "program": "dft", "energy_above_hull_meV_per_atom": 13, "magnetic_order": "none"}, "notes_on_the_results": {"notes": ["The bands are r²SCAN's, corrected by a fit to HSE06's own levels at 36 k-points. Near the edges the fit misses a point that is left out of it by about 2 meV, on average.", "The bands have a gap of 6.10 eV, against a gap of 4.89 eV in r²SCAN with spin–orbit coupling.", "Within 0.3 eV of their top, the valence bands have maxima at X (3 valleys, shared by 2 bands) and at Γ (one valley, 0.05 eV lower). Valleys with a barrier of under 15 meV between them count as one.", "The highest power factor is sought among the dopings of 10¹⁷ to 10²¹ per cm³ that give the coefficient the carriers' own sign, and leave the Fermi level within 0.5 eV of the gap. At 300, 600 and 900 K it is still rising at one of those limits."], "on_the_method": {"known_error": "In our only tests with gaps over 1 eV in r²SCAN, on three oxides and TiCoSb, whose gaps reach 2.2 eV, it fell short of all 14 measured coefficients, typically by a third."}}, "run_times": {"this_property": ["r²SCAN+SOC single point with band energies, 2 runs (12 atoms, 5×5×5 k-mesh): 14 s (bands at 28 k-points) and 20 s (bands at 84 k-points) on 16 vCPUs (AMD EPYC).", "r²SCAN+SOC single point with band energies (12 atoms, 5×5×5 k-mesh, bands at 6 k-points): 18 s on 4 vCPUs (AMD EPYC).", "Gaussian-process model of a hybrid's correction to the bands, 3 runs: 1 to 2 s each on 4 vCPUs (Intel Xeon), summing to 5 s.", "HSE06+SOC single point with band energies, 2 runs (12 atoms, 32 k-points, light settings): 2.0 min (bands at 12 k-points) and 2.9 min (bands at 18 k-points) on 16 vCPUs (AMD EPYC).", "BoltzTraP2, band interpolation and Boltzmann transport (12 atoms, 24 bands, 76 irreducible k-points): 9 s on 4 vCPUs (AMD EPYC).", "BoltzTraP2, band interpolation and search for valleys (12 atoms, 24 bands, 76 irreducible k-points): 3 s on 4 vCPUs (AMD EPYC).", "Together these used 90 vCPU-minutes."]}}